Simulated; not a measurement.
{"formula": "KEu2I5", "space_group": "P2_1/c", "property": "lattice thermal conductivity", "of": {"temperature_K": 300}, "method": {"name": "the phonons' Boltzmann equation with three-phonon, four-phonon and isotope scattering but none by spins, and wave-like tunnelling between branches, on forces from r²SCAN+rVV10", "program": "The DFT code, phono3py 4.13 and FourPhonon 1.3, with our own scripts for the force constants", "known_error": "In our test of r²SCAN near 300 K on 7 crystals with such strongly damped phonons, it was typically a factor of 1.4 from the measured value, and mostly too low. None of those was a metal or a magnet, or held hydrogen."}, "notes": ["The crystal is taken as perfectly ordered, and any mixing of its elements on one kind of site, as in a solid solution, would usually lower the conductivity, and greatly if their masses differ widely.", "The conductivity is a mean over directions, for the perfect lattice as it is at 0 K, whether or not that survives to this temperature.", "The force constants were fitted to the forces in 70 randomly displaced supercells, with Born charges found by perturbation theory with PBEsol+U, on the crystal as relaxed in that, with a U of 8.8 eV on Eu.", "The forces are those of the ferromagnetic state that was calculated, at 0 K. Heat that the spins carry is left out, and so is their scattering of phonons. That scattering would lower the lattice's part, above all where the spins are disordered. In our test at 300 K, MnF₂, MnO and MnTe, and NiO and Fe₂O₃ with a U, came out at 0.7 to 1.4 times their measured conductivities, but Cr₂O₃ at 3.4 times.", "The strongest bonds set the cubic forces' share, which says little of a loosely held atom.", "The carriers' medians are weighted by the heat that each mode carries, and that of the free path needn't be the product of the other two. These medians follow whichever modes still carry the heat, so more scattering can raise them.", "Branches are counted from the lowest at each wavevector.", "The phonons' mesh has 175 wavevectors, and a listed mode's share of the heat is that of all its equivalent wavevectors together. The modes nearest Γ also stand for the longer waves that the mesh misses, so their shares, and those of the lowest frequencies, depend on the mesh.", "Tunnelling between branches is in the conductivity, and is left out of the shares of the heat and of the medians.", "An element's sites are numbered in the order in which the structure lists them.", "The heat capacity and the diffusivity too are the vibrations' alone.", "Wavevectors q are in the reciprocal axes of the conventional cell.", "The values leave out spin–orbit coupling.", "The remaining notes are on the crystal's structure and ground state.", "r²SCAN can make the volume of a compound of divalent Eu 5% too small.", "r²SCAN puts europium's filled 4f states too high, so the real gap may be much wider than r²SCAN's.", "With spin–orbit coupling a gap in r²SCAN+rVV10 is usually too narrow, so it needn't be nearer the real one than the gap without.", "r²SCAN+rVV10 can choose the wrong magnetic order, or give one to a crystal that really has none."], "caution": "Some of these results are doubtful; see the notes after them.", "values": {"conductivity_W_per_m_K": 0.38, "conductivity_by_axis_W_per_m_K": {"a": 0.33, "b": 0.41, "c": 0.38}, "isotopically_pure_conductivity_W_per_m_K": 0.38, "conductivity_in_100_nm_grains_W_per_m_K": 0.34, "conductivity_by_axis_within_one_100_nm_grain_W_per_m_K": {"a": 0.3, "b": 0.37, "c": 0.34}, "frequency_below_which_heat_is_carried_in_100_nm_grains_cm-1": {"50%": 20, "90%": 66}, "percent_of_heat_by_the_lowest_three_branches_in_100_nm_grains": 66, "lattice_thermal_diffusivity_mm2_per_s": 0.35, "isochoric_heat_capacity_MJ_per_m3_K": 1.06, "heat_carriers": {"median_free_path_nm": 13, "median_speed_km_per_s": 1.3, "median_lifetime_ps": 7.7, "percent_of_heat_capacity_that_carries_half_the_heat": 0.49}, "frequency_below_which_heat_is_carried_cm-1": {"50%": 18, "90%": 56}, "percent_of_heat_by_frequency_cm-1": {"0 to 10": 13, "10 to 20": 44, "20 to 30": 20, "30 to 40": 6, "40 to 50": 5, "50 to 60": 2, "60 to 70": 2, "70 to 80": 2, "80 to 90": 2, "over 90": 4}, "percent_of_heat_by_branch": {"1": 25, "2": 22, "3": 24, "4": 4, "5": 3, "6": 1, "7 to 96": 21}, "modes_that_carry_the_most_heat": [{"branch": 3, "at": "q = (0, 0, 1/5)", "equivalent_wavevectors": 2, "frequency_cm-1": 11, "speed_km_per_s": 2.3, "lifetime_ps": 35, "percent_of_heat": 4.9}, {"branch": 3, "at": "q = (0, 1/7, 1/5)", "equivalent_wavevectors": 4, "frequency_cm-1": 18, "speed_km_per_s": 2.4, "lifetime_ps": 12, "percent_of_heat": 3.9}, {"branch": 3, "at": "q = (0, 1/7, 0)", "equivalent_wavevectors": 2, "frequency_cm-1": 14, "speed_km_per_s": 2.5, "lifetime_ps": 19, "percent_of_heat": 3.7}, {"branch": 3, "at": "q = (1/5, 0, 0)", "equivalent_wavevectors": 2, "frequency_cm-1": 17, "speed_km_per_s": 2.4, "lifetime_ps": 13, "percent_of_heat": 3.1}, {"branch": 2, "at": "q = (0, 0, 1/5)", "equivalent_wavevectors": 2, "frequency_cm-1": 7, "speed_km_per_s": 1.5, "lifetime_ps": 42, "percent_of_heat": 2.5}, {"branch": 1, "at": "q = (0, 1/7, 0)", "equivalent_wavevectors": 2, "frequency_cm-1": 8, "speed_km_per_s": 1.5, "lifetime_ps": 35, "percent_of_heat": 2.5}, {"branch": 1, "at": "q = (0, 0, 1/5)", "equivalent_wavevectors": 2, "frequency_cm-1": 7, "speed_km_per_s": 1.4, "lifetime_ps": 45, "percent_of_heat": 2.4}, {"branch": 1, "at": "q = (0, 1/7, 1/5)", "equivalent_wavevectors": 4, "frequency_cm-1": 10, "speed_km_per_s": 1.4, "lifetime_ps": 23, "percent_of_heat": 2.2}], "heat_capacity_weighted_anharmonic_linewidth_percent_of_frequency": 5.9, "cubic_forces_at_classical_thermal_displacements_percent_of_harmonic": 24, "four_phonon_percent_of_heat_carrying_phonons_scattering": 13, "tunnelling_percent_of_conductivity": 44}, "structure": {"cell": {"a": 9.832, "b": 8.87, "c": 14.114, "beta": 89.97}, "sites": [["K", "4e", 0.0055, 0.0461, 0.1709], ["Eu", "4e", 0.2494, 0.5768, 0.0057], ["Eu", "4e", 0.4972, 0.5267, 0.32], ["I", "4e", 0.0407, 0.1744, 0.4119], ["I", "4e", 0.2652, 0.6901, 0.7817], ["I", "4e", 0.2762, 0.1662, 0.6824], ["I", "4e", 0.2783, 0.5401, 0.5019], ["I", "4e", 0.4578, 0.1634, 0.402]], "relaxed_in": "r²SCAN+rVV10", "starting_structure": "a calculated one from the Materials Project"}, "ground_state": {"method": "r²SCAN+rVV10", "program": "dft", "energy_above_hull_meV_per_atom": 0, "magnetic_order": "ferromagnetic", "kind_of_order_is_decided_in_this_method": false}, "notes_on_the_results": {"notes": ["The conductivity would be 9% higher without four-phonon scattering, and unchanged in the relaxation-time approximation.", "Our own correction for the longest sound waves, which phono3py's mesh samples poorly, gives 10% of the conductivity.", "The grains' walls are taken to scatter every phonon. The conductivity in grains includes 0.16 W/(m K) of tunnelling, which was calculated again with the walls' scattering added to the modes' widths. The values by axis within one grain include tunnelling.", "Tunnelling isn't calculated again for the mean values without four-phonon scattering and with one isotope of each element, but is held at 0.16 W/(m K).", "By the fitted force constants, the lowest optical mode at Γ is 26 cm⁻¹, with 70% of its kinetic energy on I (41% on I1 and 11% on I4), 17% on Eu (12% on Eu2) and 13% on K; and the lowest mode of the waves that double the cell, at q = (0, 0, 1/2), is 17 cm⁻¹, moving the atoms mostly along a, with 63% of its kinetic energy on I (14% on I4 and 13% on I3) and 33% on Eu (17% on Eu2 and 16% on Eu1). Under 40 cm⁻¹ the fit can be off by tens of cm⁻¹, and can hide a weak instability. A mode can be low because its atoms are heavy, so these shares needn't show which atom is held most loosely.", "At 300 K its phonons are strongly damped. Heat then also shifts their frequencies, which is left out, and can change the value by a third or more.", "A separate calculation of its harmonic spectrum, by frozen waves, found no imaginary mode at its own wavevectors.", "The remaining notes are on the crystal's structure and ground state.", "The magnetic order is undecided, since the lowest states are too close to rank with confidence.", "The gap depends on the order: in r²SCAN+rVV10 and on the same k-points, another state, with opposed spins and no net moment, has a gap that is 0.06 eV wider.", "The ground state's band edges weren't searched for again with spin–orbit coupling, so its gap with that may be too wide."]}, "run_times": {"this_property": ["Drawing of randomly displaced supercells: 4 s on 4 vCPUs (AMD EPYC).", "r²SCAN+rVV10 single point, 72 runs (spin-polarised): from 75 s (96 atoms, 2 k-points) to 14 min (160 atoms, 4 k-points) on 16 vCPUs (Intel Xeon), summing to 5.0 h.", "r²SCAN+rVV10 single point, 2 runs (160 atoms, 2×2×2 k-mesh, spin-polarised): 12 to 21 min each on 32 vCPUs (Intel Xeon).", "PBEsol+U single point (32 atoms, 8 k-points, spin-polarised): 2.2 min on 4 vCPUs (Intel Xeon).", "PBEsol+U relaxation, 2 runs (32 atoms, spin-polarised): 42 s (8 k-points, 5 steps) and 61 s (36 k-points, 2 steps) on 16 vCPUs (Intel Xeon).", "PBEsol+U single point with band energies, 6 runs (32 atoms, 36 k-points, spin-polarised): from 69 s (bands at 15 k-points) to 2.1 min (bands at 33 k-points) on 16 vCPUs (Intel Xeon), summing to 8.7 min.", "PBEsol+U DFPT permittivity and Born charges with their ground state (32 atoms, 8 k-points, further k-points of its own for the field's response, spin-polarised): 5.2 min on 16 vCPUs (Intel Xeon).", "phono3py and FourPhonon, phonon Boltzmann transport with three-phonon scattering and randomly sampled four-phonon processes, after a fit of force constants to given forces (32 atoms, 175 three-phonon q-points): 8.3 min on 16 vCPUs (AMD EPYC).", "Together these used 105 vCPU-hours."]}}